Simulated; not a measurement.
{"formula": "Ni6AlGe", "space_group": "P4/mmm", "property": "magnetocrystalline anisotropy and orbital moments", "method": {"name": "r²SCAN with spin–orbit coupling, in the projected form, by second variation, summed by tetrahedra, without the spins' canting", "program": "dft", "known_error": "On 20 ferromagnetic metals in our tests, given their measured structures and orders, it had the measured easy direction for 16 and the anisotropy constant within a factor of two for 10, but another order can reverse its sign. r²SCAN has no unique form for spins that can tilt. On 60 random magnets with small cells, in the DFT code but with smearing, older PAW data and coarser k-meshes, the spin–orbit part in its multicollinear form, which we trust less, differed from the projected form's by a median of 21%, and had the other sign for 6."}, "notes": ["The anisotropy is for 0 K, and includes the dipolar energy. We haven't tested the orbital moments against measurements.", "An element's sites are numbered as they come in the structure."], "caution": "Some of these results are doubtful; see the notes after them.", "values": {"anisotropy_constant_MJ_per_m3": 0.0033, "anisotropy_energy_meV_per_magnetic_atom": 0.0003, "easy_axis": "c", "direction_is_clear_of_the_k_point_error": false, "spin_magnetisation_T": 0.16, "orbital_moments_μB": {"spins along c": {"Ni1": 0.01, "Ni2": 0.018}, "spins along a": {"Ni1": 0.018, "Ni2": 0.014}}}, "structure": {"cell": {"a": 4.991, "c": 3.529}, "sites": [["Ni", "2e", 0, 0.5, 0.5], ["Ni", "4j", 0.2496, 0.2496, 0], ["Al", "1b", 0, 0, 0.5], ["Ge", "1d", 0.5, 0.5, 0.5]], "relaxed_in": "r²SCAN", "starting_structure": "a calculated one from the Alexandria database"}, "ground_state": {"method": "r²SCAN", "program": "dft", "energy_above_hull_meV_per_atom": 2, "magnetic_order": "ferromagnetic"}, "notes_on_the_results": {"notes": ["Spin–orbit coupling is added to the collinear state by second variation. In r²SCAN the spin moments within atomic spheres are Ni1 0.25, Ni2 0.25 μB.", "The easy axis comes out as c. Spins at right angles to it, along a, cost 0.0003 meV per magnetic atom more, so K = 0.0033 MJ/m³, to within about 0.0320 from the k-points and how they are summed. K is too near its error, so which direction is easier isn't settled.", "In meV per magnetic atom, the energy along a less that along c is made of +0.0006 from spin–orbit coupling in second variation with smearing, −0.0003 from removing the smearing and +0.0000 from the dipolar fields between the atoms (without a sample's shape). Half the change in each element's spin–orbit energy is Ni +0.0004, Al +0.0000, Ge −0.0002. That splits what two elements cause together equally between them, and would add up to the first part if second order were exact. Here the shares add up to +0.0003, which is far from it, so they are at best a rough guide to which element causes the anisotropy.", "Orbital moments are means over a site's atoms, projected on orthogonalised (Löwdin) atomic orbitals, in second variation, and positive where parallel to the atom's spin.", "The anisotropy field 2|K|/M would be 0.050 T and the hardness 0.39, but no field, magnetic hardness or energy product is given as a value, since K's sign isn't settled.", "The dipolar part is summed over the spin density of the run without spin–orbit coupling. It leaves out each atom's field on itself, taking an atom to be all the points that lie nearest to it.", "In its projected form, r²SCAN sees the spin density only along the direction that is being tested, so a tilt of the spins away from that direction has no exchange field. Symmetry lets the spins cant when they lie along some of these directions. The projected form leaves out the energy of that canting, which can exceed the whole anisotropy, and reverse its sign.", "By the DFT code's own check, second variation's spin–orbit part may be off even in sign, through terms of higher order in the coupling or too coarse a k-mesh.", "The finest k-mesh has 3,456 points. The directions' energies are summed on it by tetrahedra, which have no smearing but converge more slowly with the k-mesh. The density, the spin and orbital moments and the elements' shares have a Gaussian smearing of 0.1 eV. The PAW data and the cutoff, of 528 eV, are the defaults of the DFT code.", "The remaining notes are on the crystal's structure and ground state.", "DFT often gives a metal weak moments that the real one lacks, so this one's may not be real."]}, "run_times": {"this_property": ["r²SCAN single point (8 atoms, 432 k-points, spin-polarised): 14 s on 4 vCPUs (Intel Xeon).", "NumPy and SciPy, dipolar sum over the spin density: 3 s on 4 vCPUs (Intel Xeon).", "r²SCAN single point with force-theorem magnetic anisotropy, continued from the converged state (8 atoms, 432 k-points, 3,456-point k-mesh for the non-self-consistent bands, spin-polarised): 1.8 min on 4 vCPUs (Intel Xeon).", "Together these used 8.3 vCPU-minutes."]}}